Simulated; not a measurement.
{"formula": "KCuHgS2", "space_group": "P2/c", "property": "band gap", "method": {"name": "HSE06, without phonons or spin–orbit coupling, but for the values that name the coupling", "program": "dft", "known_error": "In our tests on 80 compounds of Cu or Ag, HSE06 missed the measured gap by 0.35 eV on average, and was usually too narrow."}, "notes": ["The change that spin–orbit coupling makes to the gap is from HSE06 made self-consistent with it.", "Coordinates of k are in the reciprocal axes of the conventional cell."], "structure": {"cell": {"a": 6.99, "b": 4.952, "c": 7.25, "beta": 104.4}, "sites": [["K", "2e", 0, 0.2788, 0.25], ["Cu", "2b", 0.5, 0.5, 0], ["Hg", "2f", 0.5, 0.9574, 0.25], ["S", "4g", 0.2651, 0.2162, 0.9543]], "relaxed_in": "r²SCAN+rVV10", "starting_structure": "a calculated one from the Alexandria database"}, "values": {"band_gap_eV": 2.48, "gap_type": "indirect", "valence_top_at": "zone-boundary point k = (0.5, 0.5, 0)", "conduction_bottom_at": "Γ", "least_direct_gap_eV": 2.95, "least_direct_gap_at": "Γ", "band_gap_with_spin_orbit_eV": 2.47, "least_direct_gap_with_spin_orbit_eV": 2.94}, "ground_state": {"method": "r²SCAN+rVV10", "program": "dft", "energy_above_hull_meV_per_atom": 49, "band_gap_eV": 1.73, "band_gap_with_spin_orbit_eV": 1.71, "magnetic_order": "none"}, "run_times": {"this_property": ["HSE06 single point with band energies, 2 runs (10 atoms): 13 s (18 k-points, bands at 1 k-point) and 26 s (50 k-points, bands at 8 k-points) on 16 vCPUs (Intel Xeon).", "HSE06+SOC single point with band energies (10 atoms, 18 k-points, bands at 1 k-point): 87 s on 16 vCPUs (Intel Xeon).", "Together these used 34 vCPU-minutes."]}}